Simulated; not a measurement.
{"material": "amorphous SiO₂/largely crystalline HfO₂ with an oxide layer of 50% Ba and 50% Ta", "family": "dipole layers between amorphous silica and largely crystalline hafnia", "design": {"dopant": "Ta", "codopant": "Ba", "share": 50}, "added_cations_1e14_per_cm2": {"Ba": 3.63, "Ta": 3.63}, "method": "Learned potentials made this structure. NEP89 quenched the two films, and PET-MAD relaxed them, and then, with every mass set to 25 u, melted the middle of the stack at 5000 K, held it at 3200 K for 4.5 ps, cooled it to 1400 K in 9 ps and then to 100 K, and relaxed it. r²SCAN at 500 eV (PAW, Γ point, dipole correction) then relaxed it for up to 12 steps, towards 0.12 eV/Å. Atoms tagged 0 stayed where the potentials put them, and those tagged 2 moved as one body. The undoped stacks' and crystalline oxides' values were calculated beforehand in the DFT code, with the same PAW files. A threshold shift is the vacuum step of a blank, which is the same stack with a layer of HfO₂, less this stack's.", "check_against_measurements": "This method missed its check: for six elements, differences between mean shifts were 0.32 V off, where 0.25 was allowed and predicting no change gives 0.44. That supports a large change's direction, and not its size. The other quantities are unchecked. No measured shift was compared for Ba.", "limits": "There is no silicon channel, gate metal or fixed charge, and the layer was put at the interface by hand. The potentials have no explicit long-range electrostatics. PET-MAD's energies favour large dipoles more than r²SCAN's do, so it probably exaggerates differences between layers. The slab's free faces can set its gap. The melt's height is fixed by an assumed volume for each oxide, which the added thickness mostly repeats.", "note": "This is one small glass. Its step scatters from glass to glass by 0.6 to 1.2 V, depending on the layer, so only the mean of many is a prediction. A state's shares are as the DFT code divides it among the atoms, and another division would give other shares.", "zero_of_the_shifts": "The blank only adds HfO₂ to HfO₂, which should shift nothing, yet its vacuum step lies 0.26 ± 0.05 V from that of the stack with no layer, for an unknown cause. So the zero of these shifts is unsure by about that much, and those from the blank were mostly more negative than the measured ones.", "threshold_shift_of_all_cells_V": {"mean": -0.731, "standard_error": 0.082, "cells": 128, "mean_from_the_stack_with_no_layer": -0.466}, "r2SCAN": {"vacuum_step_hafnia_less_silica_eV": -0.496, "slab_gap_eV": 4.087, "highest_filled_state_shares": {"O": 0.95, "Si": 0.0, "Hf": 0.04, "Ba": 0.0, "Ta": 0.0}, "lowest_empty_state_shares": {"O": 0.37, "Si": 0.01, "Hf": 0.08, "Ba": 0.02, "Ta": 0.53}, "threshold_shift_V": -1.004, "largest_force_left_eV_per_angstrom": 0.092, "dopants": {"Ba": {"effective_coordination_number": 5.9, "oxygen_bond_angstrom": 2.741, "share_of_its_oxygens_on_Si": 0.45, "share_of_its_oxygens_on_Hf": 0.59}, "Ta": {"effective_coordination_number": 4.9, "oxygen_bond_angstrom": 1.918, "share_of_its_oxygens_on_Si": 0.28, "share_of_its_oxygens_on_Hf": 0.56}}, "Si_O_Si_bridges": 43, "oxygens_on_one_Si": 10, "O_O_bonds": 0}, "structure_from_the_learned_potentials": {"cell_angstrom": [10.5, 10.5, 30.0], "elements": "O Si O O O O Si O O O Si O O O Si O O Si O Si O Si O O O Si O Si Si O Si Si O O O O Si O O O O O Si O O O O O Si Si Si Si O O O O O O O O Si O O Si Si Si O O Si O Si O O Hf O Hf Hf Hf Hf O Hf O Hf Hf O O Hf O Hf O Hf O Hf O O Hf O O O Hf O Hf O O O O O O O O O O Hf O O O O O O O O O O O Hf Hf Hf O Hf O O Hf O O O O Hf O Hf O Hf O O O O O O Ba O O Ba O Ta O O Ba Ta O O Ta O O Ba O O Ta", "tags": "0101000010011010010001010111010000100011110111101101010110111110100100111122112212211212121122221111122122211221212221111222122111121211122221211111111111111111111111", "positions_angstrom": [[2.121, 7.28, 5.463], [6.357, 9.077, 10.125], [10.264, 1.556, 8.198], [4.326, 3.931, 13.267], [2.691, 8.242, 7.952], [8.355, 8.876, 7.017], [4.831, 10.38, 6.346], [0.05, 10.174, 6.237], [7.763, 2.216, 14.101], [6.27, 8.581, 8.585], [0.687, 0.964, 6.974], [2.546, 8.632, 11.947], [9.914, 3.902, 9.706], [10.127, 7.461, 5.834], [1.262, 7.703, 11.586], [0.096, 8.623, 8.25], [5.405, 4.219, 6.612], [6.021, 4.546, 9.939], [1.073, 3.748, 7.802], [0.381, 2.865, 8.957], [3.674, 9.359, 5.768], [8.825, 4.641, 10.631], [3.021, 3.514, 5.939], [7.758, 8.544, 10.783], [0.8, 4.905, 5.479], [5.011, 5.349, 12.852], [5.695, 5.133, 11.411], [4.224, 2.304, 13.133], [0.868, 6.426, 6.046], [2.81, 1.979, 12.415], [1.425, 3.586, 6.227], [3.498, 0.993, 8.569], [4.831, 1.484, 5.872], [4.603, 10.494, 7.939], [5.382, 1.676, 12.147], [6.742, 6.724, 6.855], [9.913, 8.779, 6.787], [4.023, 2.496, 8.171], [3.874, 0.944, 10.137], [1.449, 4.174, 12.282], [9.138, 6.199, 11.045], [8.535, 3.724, 11.91], [6.857, 8.356, 7.099], [10.01, 4.632, 13.959], [10.351, 8.516, 11.438], [7.57, 4.757, 9.622], [5.985, 5.666, 14.124], [1.055, 6.288, 7.665], [1.031, 5.187, 13.545], [9.096, 8.188, 14.657], [1.317, 7.613, 8.555], [8.938, 7.717, 11.572], [0.813, 2.128, 5.824], [8.516, 7.834, 13.128], [2.126, 0.716, 7.716], [5.772, 2.925, 9.941], [1.45, 2.436, 10.144], [6.137, 9.443, 6.103], [6.418, 0.232, 10.277], [1.525, 7.154, 10.078], [4.083, 8.31, 12.372], [0.096, 1.937, 12.359], [1.038, 6.617, 12.748], [5.452, 5.758, 7.226], [5.372, 1.475, 10.543], [3.242, 7.932, 6.434], [4.287, 6.706, 6.619], [5.156, 8.599, 11.136], [4.372, 2.923, 6.628], [5.309, 5.519, 8.832], [1.461, 2.63, 11.781], [10.26, 1.973, 15.025], [4.261, 9.758, 20.803], [7.632, 5.886, 19.083], [2.502, 3.404, 22.516], [4.252, 4.818, 23.002], [4.21, 5.776, 19.085], [9.558, 3.63, 20.384], [4.252, 10.065, 23.016], [6.006, 5.93, 22.722], [5.886, 8.311, 20.489], [9.501, 3.4, 22.52], [0.752, 4.815, 23.002], [2.454, 8.248, 20.318], [2.167, 1.068, 14.895], [2.502, 0.678, 22.72], [9.393, 8.47, 20.373], [4.251, 8.691, 24.487], [7.63, 0.488, 19.217], [7.748, 3.443, 24.475], [3.589, 10.196, 15.342], [2.716, 4.392, 18.722], [9.503, 2.149, 24.104], [2.501, 8.652, 22.532], [4.248, 3.446, 24.473], [0.753, 10.064, 23.016], [0.464, 2.108, 20.118], [9.305, 4.794, 18.764], [0.828, 4.506, 20.916], [4.219, 0.532, 19.113], [4.228, 7.159, 20.727], [7.754, 4.816, 23.006], [0.752, 6.25, 24.533], [8.022, 2.209, 20.161], [4.252, 1.007, 24.532], [5.999, 3.406, 22.518], [6.0, 8.653, 22.532], [5.908, 7.106, 18.748], [7.725, 4.618, 20.879], [0.753, 1.006, 24.534], [0.755, 3.444, 24.473], [10.029, 7.182, 15.371], [2.502, 7.397, 24.111], [4.251, 4.537, 20.819], [7.758, 6.25, 24.536], [9.502, 0.673, 22.724], [6.004, 0.678, 22.722], [7.734, 7.229, 20.673], [0.87, 9.898, 20.894], [5.985, 9.626, 18.894], [8.559, 7.832, 18.404], [9.503, 5.928, 22.718], [9.5, 8.649, 22.531], [4.252, 6.251, 24.531], [6.006, 3.166, 20.38], [7.751, 10.063, 23.018], [6.002, 2.154, 24.103], [9.565, 10.224, 19.221], [2.494, 3.258, 20.328], [6.062, 4.5, 18.894], [1.87, 9.298, 15.756], [2.503, 2.154, 24.102], [0.556, 7.473, 20.085], [2.501, 5.93, 22.717], [2.838, 7.137, 18.658], [5.964, 1.712, 18.85], [7.047, 8.63, 17.289], [7.752, 1.004, 24.537], [9.504, 7.396, 24.111], [0.752, 8.691, 24.487], [6.004, 7.399, 24.113], [7.62, 9.814, 20.886], [7.747, 8.69, 24.489], [7.642, 0.072, 17.219], [2.489, 1.712, 18.853], [7.253, 6.064, 16.832], [4.116, 6.704, 12.722], [0.648, 6.495, 17.416], [0.458, 0.653, 17.321], [4.467, 9.259, 13.636], [7.039, 10.318, 13.354], [4.297, 0.464, 17.001], [5.694, 6.306, 15.911], [1.906, 5.101, 14.86], [7.652, 8.515, 15.358], [6.443, 2.378, 16.372], [0.554, 0.257, 15.498], [5.226, 8.084, 16.225], [4.24, 2.042, 20.569], [0.911, 0.467, 19.221], [2.43, 9.759, 18.92], [4.514, 5.219, 16.79], [2.607, 3.245, 16.349], [9.749, 9.727, 14.502], [4.597, 1.593, 14.539], [9.376, 2.908, 13.517]]}, "structure_after_r2SCAN": {"cell_angstrom": [10.5, 10.5, 30.0], "elements": "O Si O O O O Si O O O Si O O O Si O O Si O Si O Si O O O Si O Si Si O Si Si O O O O Si O O O O O Si O O O O O Si Si Si Si O O O O O O O O Si O O Si Si Si O O Si O Si O O Hf O Hf Hf Hf Hf O Hf O Hf Hf O O Hf O Hf O Hf O Hf O O Hf O O O Hf O Hf O O O O O O O O O O Hf O O O O O O O O O O O Hf Hf Hf O Hf O O Hf O O O O Hf O Hf O Hf O O O O O O Ba O O Ba O Ta O O Ba Ta O O Ta O O Ba O O Ta", "tags": "0101000010011010010001010111010000100011110111101101010110111110100100111122112212211212121122221111122122211221212221111222122111121211122221211111111111111111111111", "positions_angstrom": [[2.121, 7.28, 5.463], [6.325, 9.092, 10.112], [10.264, 1.556, 8.198], [4.274, 3.963, 13.24], [2.691, 8.242, 7.952], [8.355, 8.876, 7.017], [4.831, 10.38, 6.346], [0.05, 10.174, 6.237], [7.801, 2.25, 14.096], [6.27, 8.581, 8.585], [0.687, 0.964, 6.974], [2.473, 8.682, 11.901], [9.915, 3.922, 9.675], [10.127, 7.461, 5.834], [1.206, 7.725, 11.565], [0.096, 8.623, 8.25], [5.405, 4.219, 6.612], [6.021, 4.546, 9.931], [1.073, 3.748, 7.802], [0.381, 2.865, 8.957], [3.674, 9.359, 5.768], [8.823, 4.65, 10.605], [3.021, 3.514, 5.939], [7.709, 8.552, 10.778], [0.8, 4.905, 5.479], [4.933, 5.389, 12.798], [5.685, 5.124, 11.402], [4.198, 2.333, 13.098], [0.868, 6.426, 6.046], [2.794, 2.012, 12.369], [1.425, 3.586, 6.227], [3.498, 0.993, 8.569], [4.831, 1.484, 5.872], [4.603, 10.494, 7.939], [5.369, 1.734, 12.114], [6.742, 6.724, 6.855], [9.913, 8.779, 6.787], [4.023, 2.496, 8.171], [3.862, 0.947, 10.134], [1.342, 4.158, 12.29], [9.116, 6.215, 11.008], [8.542, 3.726, 11.876], [6.857, 8.356, 7.099], [9.937, 4.688, 13.964], [10.298, 8.534, 11.403], [7.564, 4.755, 9.604], [5.856, 5.798, 14.074], [1.055, 6.288, 7.665], [0.956, 5.218, 13.532], [9.009, 8.243, 14.608], [1.317, 7.613, 8.555], [8.893, 7.723, 11.548], [0.813, 2.128, 5.824], [8.451, 7.824, 13.096], [2.126, 0.716, 7.716], [5.777, 2.928, 9.9], [1.449, 2.447, 10.131], [6.137, 9.443, 6.103], [6.4, 0.245, 10.27], [1.5, 7.148, 10.074], [4.015, 8.334, 12.286], [0.059, 1.89, 12.301], [0.98, 6.634, 12.717], [5.452, 5.758, 7.226], [5.36, 1.495, 10.52], [3.242, 7.932, 6.434], [4.287, 6.706, 6.619], [5.078, 8.611, 11.047], [4.372, 2.923, 6.628], [5.309, 5.519, 8.832], [1.416, 2.62, 11.767], [10.37, 2.053, 14.952], [4.086, 9.95, 20.696], [7.439, 6.079, 18.969], [2.31, 3.6, 22.393], [4.061, 5.014, 22.879], [4.025, 5.981, 18.962], [9.364, 3.826, 20.271], [4.06, 10.262, 22.892], [5.815, 6.126, 22.599], [5.702, 8.504, 20.38], [9.309, 3.597, 22.397], [0.56, 5.012, 22.879], [2.273, 8.445, 20.217], [2.17, 0.989, 14.726], [2.31, 0.874, 22.596], [9.205, 8.667, 20.249], [4.059, 8.888, 24.364], [7.455, 0.696, 19.122], [7.556, 3.639, 24.352], [3.596, 10.158, 15.328], [2.539, 4.578, 18.579], [9.311, 2.346, 23.981], [2.31, 8.848, 22.409], [4.057, 3.642, 24.35], [0.561, 10.26, 22.892], [0.237, 2.323, 19.912], [9.094, 4.964, 18.627], [0.639, 4.699, 20.781], [4.046, 0.73, 19.031], [4.048, 7.351, 20.619], [7.562, 5.012, 22.882], [0.56, 6.446, 24.41], [7.831, 2.416, 20.059], [4.061, 1.203, 24.409], [5.808, 3.602, 22.395], [5.808, 8.85, 22.409], [5.722, 7.317, 18.628], [7.522, 4.827, 20.748], [0.561, 1.202, 24.411], [0.563, 3.641, 24.35], [9.921, 7.244, 15.352], [2.311, 7.593, 23.988], [4.055, 4.738, 20.688], [7.566, 6.446, 24.413], [9.31, 0.869, 22.601], [5.812, 0.875, 22.599], [7.547, 7.425, 20.558], [0.68, 10.102, 20.772], [5.827, 9.831, 18.791], [8.382, 8.025, 18.302], [9.312, 6.124, 22.595], [9.309, 8.846, 22.408], [4.06, 6.447, 24.408], [5.815, 3.378, 20.26], [7.559, 10.26, 22.894], [5.811, 2.35, 23.98], [9.378, 10.426, 19.096], [2.303, 3.466, 20.203], [5.871, 4.698, 18.754], [1.846, 9.294, 15.73], [2.311, 2.351, 23.978], [0.373, 7.671, 19.992], [2.309, 6.126, 22.594], [2.657, 7.345, 18.556], [5.787, 1.92, 18.747], [6.899, 8.839, 17.194], [7.561, 1.201, 24.414], [9.312, 7.592, 23.988], [0.561, 8.888, 24.364], [5.812, 7.595, 23.99], [7.444, 10.014, 20.771], [7.556, 8.886, 24.366], [7.472, 0.278, 17.107], [2.308, 1.901, 18.76], [7.026, 6.297, 16.716], [4.009, 6.713, 12.582], [0.555, 6.522, 17.374], [0.385, 0.689, 17.179], [4.438, 9.264, 13.54], [6.998, 10.389, 13.311], [4.125, 0.653, 16.936], [5.487, 6.565, 15.794], [1.854, 5.154, 14.826], [7.566, 8.65, 15.278], [6.332, 2.59, 16.273], [0.565, 0.236, 15.376], [5.049, 8.402, 16.1], [4.056, 2.247, 20.462], [0.734, 0.644, 19.099], [2.272, 9.954, 18.828], [4.299, 5.525, 16.686], [2.45, 3.217, 16.263], [9.718, 9.754, 14.384], [4.598, 1.608, 14.484], [9.403, 2.932, 13.495]]}, "run_times": ["melt and quench of 2 cells with the learned potential PET-MAD, 64 runs (166 atoms): 1,967 to 9,373 s each on 4 vCPUs (AMD EPYC, Intel Xeon).", "r²SCAN relaxation, 128 runs (166 atoms): 128 to 1,095 s each on 16 vCPUs (AMD EPYC, Intel Xeon).", "HSE06 single point, 4 runs (166 atoms): 546 to 1,048 s each on 16 vCPUs (AMD EPYC, Intel Xeon)."]}